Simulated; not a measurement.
{"step": "AlH3(N(CH3)3)* → AlH3* + N(CH3)3*", "covered_by": "acac*, 4 in the cell, or 2.4 a nm²", "abbreviations": {"acac": "acetylacetonate, C5H7O2"}, "face": "NiAl(110)", "about": "Part of a network of reactions for the thermal atomic layer deposition of NiAl on itself. The slab was cut from the crystal at rev-vdW-DF2's lattice (a = 2.881 Å), and is 6.2 Å thick, with its lowest 50% of atoms held and Al and Ni outermost. In rev-vdW-DF2 it had the lowest surface energy of 8 endings of 5 low-index faces that aren't polar, each in its smallest cell, at chemical potentials midway between those of the film's equilibria with its two neighbouring solids. In rev-vdW-DF2's tests of this slab with Cl, CO and an adatom, a finer k-mesh than the energies' moved an energy of adsorption by up to 0.02 eV (1.2%), a wider cell (where the site was the same) by 0.01 eV (1.1%), and more held layers by 0.04 eV (2.9%), where the percentages are of those energies' mean size.", "method": "Plane-wave PAW DFT in our DFT code. rev-vdW-DF2 made the structures and vibrations, from starts that learned potentials proposed, and r²SCAN+rVV10, optB88-vdW and RPBE are single points on those structures. optB88-vdW is close kin to rev-vdW-DF2, so their agreement shows little. RPBE has no dispersion, so it binds large fragments too weakly, to the slab and to each other. A star marks what is adsorbed. Energies are electronic, with no zero-point energy unless they say so. PET-MAD ran with D3 dispersion. The slab is Al56Ni56, with its lowest 56 atoms held, in a cell of 1.64 nm² by 27.5 Å, with a dipole correction. Its k-mesh is 2×2 shifted for structures and 3×3 for energies, which are extrapolated from a Gaussian smearing of 0.2 eV. Each energy had a search for lower electronic states. rev-vdW-DF2's also tested for a magnet, and the other methods have spin only where it found one. In a bond or a structure the slab's atoms are marked (s) and the layer's (l), and z is from the slab's highest atom under the layer alone. Atoms count as bonded within 1.22 times the sum of their covalent radii plus 0.1 Å, and hollows of different stacking aren't told apart. Wavenumbers are with the slab held still, so by the reduced mass the stretch of a bond to one of its atoms is too low, by up to about half where that atom is much the lighter. The layer is held still too, so the stretch of a heavy atom's bond to one of its light atoms can be several times too low. The layer's copies are spectators, and whatever the equation names is added to them. Every structure has that same count, which stay whole on the slab but are arranged anew, and its energy is taken against the layer alone, as its own search arranged it, which needn't be the lowest way. What is added can squeeze the spectators into the rest of a small cell, which can cost more than on a wide face at this coverage. Only a metal atom that is added, bare or in a complex, may bond to spectators, and not if one of its ligands is their like. Any other bond to one counts as another species, and so as another step. Whether such a layer would form, or last at a process's temperature, isn't tested here. Each reactant and product is at its lowest found, in a cell of its own with the whole layer. But AlH3(N(CH3)3)* was sought by landing the free molecule, so a lower form may lie behind a barrier. A path may pass through such a form, and the values still count from the given one.", "the_layer_alone_in_rev-vdW-DF2": {"copies_by_their_bonds": {"O to 1 Al (×2)": 4}}, "search": "The learned potential PET-MAD began 18 scans and 40 guesses with the bonds half made, tried tops in 64 further arrangements of the spectators, and refined the lowest. DFT tried 4 of its lowest paths, and a lower one may exist. Moves between sites, of the spectators too, are taken to be faster than the step.", "known_errors": ["Against 15 barriers of small molecules on Ru, Rh, Ir and NiAl, derived from measurements (three are those of functionals that match molecular beams, one of them RPBE), the mean absolute error was 0.41 eV (46% of the mean size) in rev-vdW-DF2, 0.50 (55%) in r²SCAN+rVV10, 0.35 (39%) in optB88-vdW and 0.16 (18%) in RPBE. On average rev-vdW-DF2 put the 7 from the gas 0.56 eV (77%) too low, the 5 splittings on the surface 0.29 eV (31%) too low and the 3 recombinations 0.28 eV (22%) too high. In rev-vdW-DF2, 29 differences between them of over 0.2 eV (0.87 on average) were 58% off, and 86% had the right sign. So rev-vdW-DF2 missed our pass mark (0.2 eV and 25%, with differences under 50% off and 85% right in sign). RPBE met it. Trends between faces are barely tested. No measured case had a halogen, a precursor or a large ligand, or was on Mo or a silicide.", "In all 26 whole reactions that were checked against tabulated enthalpies (of metal halides, carbonyls and RuO₄), all four methods put the way from the gaseous precursor to the film too far uphill, by a mean 1.6 to 1.9 eV a molecule (47% to 57% of the mean size). Their spread doesn't show this error, and how it's shared among the steps is unknown.", "That check is of clean faces. Among spectators only two values were checked, water's binding among O on Ru and CO's barrier to burning among O on Rh (with 0.44 of a layer, against the measured 0.5), and the mean absolute error was 0.18 eV (20% of the mean size) in rev-vdW-DF2, 0.33 (37%) in r²SCAN+rVV10, 0.18 (21%) in optB88-vdW and 0.27 (30%) in RPBE. These are too few for a pass.", "A lower arrangement may exist. A fragment that is no step's reactant has seldom had such a start.", "It found one for 1 of the 2 that had none.", "In 14 random cases with no spin in the narrower cells, VASP's r²SCAN+rVV10 gave the saddles' heights over their two ends within 0.008 eV of this program's on average (1.0% of their mean size), and 0.04 eV at worst."], "outcome": "The top is a saddle that was converged on DFT's forces, with a negative curvature along its mode. DFT relaxations from its two sides gave the structures before and after it. Those could stop at 0.05 eV/Å, so either may be a shelf and no true minimum.", "top_above_the_reactants_eV": {"covered": {"rev-vdW-DF2": 0.49, "r²SCAN+rVV10": 0.61, "optB88-vdW": 0.5, "RPBE": 0.12, "range": "0.49 eV, 114% of their mean size (0.12 eV without RPBE)"}}, "top_above_the_free_molecule_eV": {"covered": {"rev-vdW-DF2": -1.3, "r²SCAN+rVV10": -1.57, "optB88-vdW": -1.28, "RPBE": 0.21, "range": "1.78 eV, 163% of their mean size (0.29 eV without RPBE)", "signs": "differ, but only by RPBE's"}}, "entrance": "PET-MAD pressed the molecule through the layer onto the slab and lifted it off in several ways, and DFT relaxed only the highest point of the lowest one or two, with the height of its centre held and springs that keep its bonds from stretching far, which can raise it. A point whose layer then moved by over 0.8 Å is passed over, so the easiest way in may be lower. It lay 3.5 Å from the slab, and at -0.20 eV against the free molecule in rev-vdW-DF2. So no clear barrier over the gas was seen, but the potential may hide one further in. The layer moved by up to 0.6 Å in that relaxation, so a point further in may lie higher.", "rates": {"about": "By transition-state theory, at kT/h over the highest in free energy of the top and the two sides, with no tunnelling, diffusion or count of equivalent paths. Where two fragments meet, a constant is per site, and is to be multiplied by both coverages. The adsorbate's atoms vibrate harmonically on a rigid slab, with imaginary modes and those under 50 cm⁻¹ raised to that, which understates the entropy of what is loosely bound. They leave out the layer's own vibrations and the entropy of its arrangements. The products apart have no energy here, so no rise to them is counted.", "°C": [200, 300, 400], "forward": {"rev-vdW-DF2_zero_point_change_to_the_top_eV": -0.09, "rev-vdW-DF2_prefactor_over_the_top_at_300_°C_per_s": "2.3e+13", "log10_rate_constant_per_s": {"rev-vdW-DF2": [9.0, 9.8, 10.4], "r²SCAN+rVV10": [7.8, 8.8, 9.5], "optB88-vdW": [8.9, 9.7, 10.4], "RPBE": [13.0, 13.1, 13.1], "range": [5.2, 4.3, 3.6], "range_without_RPBE": [1.2, 1.0, 0.9]}}, "from_the_gas": {"about": "Of an ideal gas that is trapped at every collision, and then either leaves or takes this step, on 15 sites a nm². It assumes a free way to where the path begins, which may be a ready hole in the layer, so the real chance may be orders of magnitude lower.", "collisions_per_site_and_s_at_10_Pa": [8600.0, 7800.0, 7200.0], "log10_chance_per_collision_if_the_way_in_is_free": {"rev-vdW-DF2": [0.0, 0.0, 0.0], "r²SCAN+rVV10": [0.0, 0.0, 0.0], "optB88-vdW": [0.0, 0.0, 0.0], "RPBE": [-7.8, -7.3, -6.9], "range": [7.8, 7.3, 6.9], "range_without_RPBE": [0.0, 0.0, 0.0]}}}, "in_rev-vdW-DF2": {"apart": {"AlH3(N(CH3)3)*": "Al to 2 Al and 2 Ni; H to 1 Ni (×2); H to 1 Al; Al to a spectator's O"}, "along_the_path": {"before": {"eV_against_the_top_on_the_structures_mesh": -0.49, "parting_Al1–N6_Å": 2.1, "bonded": "Al to 2 Al and 2 Ni; H to 1 Ni (×2); H to 1 Al; Al to a spectator's O"}, "top": {"eV_against_the_top_on_the_structures_mesh": 0.0, "parting_Al1–N6_Å": 2.74, "bonded": "Al to 2 Al and 2 Ni; H to 1 Ni (×2); Al to a spectator's O"}, "after": {"eV_against_the_top_on_the_structures_mesh": -0.31, "parting_Al1–N6_Å": 4.1, "bonded": "Al to 2 Al and 2 Ni; H to 1 Ni (×2); Al to a spectator's O"}}, "at_the_top": {"bonds_to_the_slab_Å": {"Al1–Ni(s)": [2.48, 2.49], "Al1–Al(s)": [2.88, 2.89], "H15–Ni(s)": [1.54], "H16–Ni(s)": [1.57]}, "own_bonds_Å": {"C2–N6": 1.47, "N6–C7": 1.47, "N6–C11": 1.47, "Al1–H15": 1.88, "Al1–H16": 1.82, "Al1–H17": 1.62}, "bader_charge_e": 0.55, "bader_charges_e": {"Al1": 2.21, "C2": 0.32, "N6": -0.98, "C7": 0.31, "C11": 0.31}, "work_function_eV": {"the_layer_alone": 3.18, "with_it": 2.9}, "wavenumbers_cm-1": "77i 51 71 95 123 168 205 230 265 297 316 322 411 418 420 437 475 528 703 819 868 1007 1012 1014 1033 1082 1085 1182 1244 1246 1378 1383 1418 1427 1432 1436 1451 1455 1458 1509 1652 1726 2847 2848 2858 2974 2983 2995 3020 3039 3043", "to_the_nearest_spectators_Å": ["Al1–O(l) 1.88", "H12–H(l) 2.20", "H14–H(l) 2.40"]}}, "notes": ["Some of the clean face's values are from a cell of another width.", "The clean face's top is no saddle."], "run_times": ["a search for a fragment's layers with the learned potential PET-MAD (224 atoms): 5,037 s on 16 vCPUs (AMD EPYC).", "anneals by molecular dynamics, and relaxations with a learned potential, and not DFT (168 atoms): 86 s on one shared H100.", "relaxations with a learned potential, and not DFT (168 atoms): 3 s on one shared H100.", "rev-vdW-DF2 relaxation of a slab in our DFT code, 4 runs (168 atoms): 335 to 505 s each on 16 vCPUs (AMD EPYC).", "rev-vdW-DF2 single point on a slab in our DFT code, with a search for lower electronic states, 3 runs (168 to 185 atoms): 87 to 2,013 s each on 16 vCPUs (AMD EPYC, Intel Xeon).", "a search for a fragment's poses with the learned potential PET-MAD (129 atoms): 1,494 s on 16 vCPUs (Intel Xeon).", "a search for a step's saddles with the learned potential PET-MAD, 2 runs (129 to 185 atoms): 1,323 to 5,346 s each on 16 vCPUs (Intel Xeon).", "a search for a fragment's poses among spectators with the learned potential PET-MAD (185 atoms): 2,882 s on 16 vCPUs (AMD EPYC).", "rev-vdW-DF2 search for a saddle and its ends in our DFT code, with the learned potential PET-MAD choosing the steps (185 atoms): 6,369 s on 16 vCPUs (AMD EPYC).", "r²SCAN+rVV10 single point on a slab in our DFT code, with a search for lower electronic states, 2 runs (168 to 185 atoms): 252 to 1,841 s each on 16 vCPUs (AMD EPYC, Intel Xeon).", "optB88-vdW single point on a slab in our DFT code, with a search for lower electronic states, 2 runs (168 to 185 atoms): 88 to 127 s each on 16 vCPUs (AMD EPYC).", "RPBE single point on a slab in our DFT code, with a search for lower electronic states, 2 runs (168 to 185 atoms): 69 to 181 s each on 16 vCPUs (AMD EPYC, Intel Xeon).", "rev-vdW-DF2 force constants of an adsorbate by finite differences in our DFT code, 3 runs (185 atoms): 1,204 to 5,291 s each on 16 vCPUs (AMD EPYC, Intel Xeon)."]}